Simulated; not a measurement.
{"material": "amorphous Si₀.₅Zr₀.₅O₁.₂₂N₀.₅₂ on GaN", "family": "amorphous insulators on GaN and silicon carbide", "design": {"channel": "GaN", "host": "Zr", "guest": "Si", "share": 0.5, "nitrogen": 0.3}, "what": "one periodic stack of amorphous Si₀.₅Zr₀.₅O₁.₂₂N₀.₅₂ and GaN(0001), with two interfaces", "formula": "Ga120Zr21H18N144O57Si21", "method": "Quenched from the melt with the learned potential PET-MAD, and partly relaxed in r²SCAN with the channel's inner planes held. The barriers use this stack's line-up, HSE06 edges for the channel, and dielectric-dependent PBE0 edges for the vibrating glass. The channel is two mirrored halves, whose backs are capped with hydrogen and face each other across a gap.", "check_against_measurements": {"summary": "Barriers for holes were compared with 18 photoemission values from three groups, mostly of simple oxides on GaN. A change of insulator within one group's values was 0.63 eV off, against 1.03 eV for predicting no change, but among the metal oxides alone it was hardly better than predicting no change. Barriers for electrons failed the same check (1.6 eV off, no better than no change), and oxynitrides, the interface's own dipole and the other properties are unchecked.", "properties": {"barrier for holes": {"bar": "missed, with an error in a change of 0.63 eV, where 0.5 was allowed and predicting no change gives 1.03", "least_change_taken_as_resolved": "0.65 eV"}}, "failed": {"barrier for electrons": "an error in a change of 1.63 eV, against a bar of 0.50 and 1.60 for predicting no change"}}, "known_limit": "Against 12 measured cases on GaN and SiC, ten of this method's conduction edges were within about 0.8 eV, as often high as low. MgO's was about 3 eV too low, and that of an oxide of Al and Ti 1.5 eV too high. So a change in the barrier for electrons between insulators was no better than predicting none.", "caveats": ["By our own rule, a cell is partly crystallised if its cations' strongest Bragg peak is over half a perfect crystal's. Glassy ones have 0.15 to 0.4 of it, and some lie between.", "The hybrid's gaps of these glasses can miss those of real films by about 2 eV either way. Silica's is 9.9 eV against a measured 8.9 (Afanas'ev and Stesmans, 2000), and MgO's barriers on GaN are 2.3 eV for holes and 0.1 for electrons, against a measured 1.2 and 2.8 (Supardan and colleagues, 2019)."], "against_photoemission": "This very pair wasn't compared. In the check's SiO₂ on GaN, the barrier for holes is within 0.1 eV of the median of 2 series of measurements (whose values span 1.2 eV). In the check's ZrO₂ on GaN, the insulator's conduction edge over the channel's valence edge is 0.32 eV below one group's measured value, and the barrier for holes is 0.75 eV above one group's measured value. Nitrogen moves the valence edge, and this design may miss by another amount.", "quench_ps": 13.8, "partly_crystallised": false, "strongest_bragg_peak_of_the_cations": 0.194, "barriers_ev": {"electrons": 1.283, "holes": 0.433}, "r2scan_gap_at_one_k_point_ev": 1.499, "largest_force_left_ev_angstrom": 0.184, "structure_from_learned_potential": {"lattice_angstrom": [[9.567, 5.524, 0.0], [-9.567, 5.524, 0.0], [0.0, 0.0, 45.485]], "sites_fractional": [["Ga", 0.0002, 0.5069, 0.6201], ["Ga", 0.1758, 0.8524, 0.6249], ["Ga", 0.0086, 0.0165, 0.6165], ["Ga", 0.1683, 0.346, 0.6159], ["Ga", 0.3386, 0.6709, 0.6106], ["Ga", 0.3388, 0.1756, 0.6159], ["Ga", 0.5014, 0.5062, 0.6138], ["Ga", 0.6789, 0.8398, 0.617], ["Ga", 0.5033, 0.9931, 0.6192], ["Ga", 0.6667, 0.3271, 0.6142], ["Ga", 0.8411, 0.6754, 0.6168], ["Ga", 0.8397, 0.1766, 0.6146], ["N", 0.1711, 0.6788, 0.6067], ["N", 0.3411, 0.0061, 0.6051], ["N", 0.1742, 0.1794, 0.6025], ["N", 0.3324, 0.5036, 0.5996], ["N", 0.5088, 0.8331, 0.6015], ["N", 0.5064, 0.3403, 0.6019], ["N", 0.6743, 0.672, 0.6025], ["N", 0.841, 0.0098, 0.6022], ["N", 0.6647, 0.1598, 0.6014], ["N", 0.8332, 0.5019, 0.604], ["N", 0.0098, 0.8456, 0.6043], ["N", 0.004, 0.3465, 0.6017], ["Ga", 0.1652, 0.6686, 0.5609], ["Ga", 0.334, 0.9995, 0.5613], ["Ga", 0.1675, 0.1682, 0.5596], ["Ga", 0.3325, 0.4993, 0.5578], ["Ga", 0.5026, 0.8348, 0.5589], ["Ga", 0.5006, 0.3338, 0.5591], ["Ga", 0.6684, 0.668, 0.5596], ["Ga", 0.8345, 0.0013, 0.5595], ["Ga", 0.6658, 0.1646, 0.5592], ["Ga", 0.8337, 0.5004, 0.5602], ["Ga", 0.0027, 0.8358, 0.5609], ["Ga", 0.0008, 0.3356, 0.5595], ["N", 0.0, 0.5, 0.5457], ["N", 0.1667, 0.8333, 0.5457], ["N", 0.0, 0.0, 0.5457], ["N", 0.1667, 0.3333, 0.5457], ["N", 0.3333, 0.6667, 0.5457], ["N", 0.3333, 0.1667, 0.5457], ["N", 0.5, 0.5, 0.5457], ["N", 0.6667, 0.8333, 0.5457], ["N", 0.5, 0.0, 0.5457], ["N", 0.6667, 0.3333, 0.5457], ["N", 0.8333, 0.6667, 0.5457], ["N", 0.8333, 0.1667, 0.5457], ["Ga", 0.0, 0.5, 0.5027], ["Ga", 0.1667, 0.8333, 0.5027], ["Ga", 0.0, 0.0, 0.5027], ["Ga", 0.1667, 0.3333, 0.5027], ["Ga", 0.3333, 0.6667, 0.5027], ["Ga", 0.3333, 0.1667, 0.5027], ["Ga", 0.5, 0.5, 0.5027], ["Ga", 0.6667, 0.8333, 0.5027], ["Ga", 0.5, 0.0, 0.5027], ["Ga", 0.6667, 0.3333, 0.5027], ["Ga", 0.8333, 0.6667, 0.5027], ["Ga", 0.8333, 0.1667, 0.5027], ["N", 0.1667, 0.6667, 0.4886], ["N", 0.3333, 1.0, 0.4886], ["N", 0.1667, 0.1667, 0.4886], ["N", 0.3333, 0.5, 0.4886], ["N", 0.5, 0.8333, 0.4886], ["N", 0.5, 0.3333, 0.4886], ["N", 0.6667, 0.6667, 0.4886], ["N", 0.8333, 1.0, 0.4886], ["N", 0.6667, 0.1667, 0.4886], ["N", 0.8333, 0.5, 0.4886], ["N", 0.0, 0.8333, 0.4886], ["N", 1.0, 0.3333, 0.4886], ["Ga", 0.1667, 0.6667, 0.4456], ["Ga", 0.3333, 1.0, 0.4456], ["Ga", 0.1667, 0.1667, 0.4456], ["Ga", 0.3333, 0.5, 0.4456], ["Ga", 0.5, 0.8333, 0.4456], ["Ga", 0.5, 0.3333, 0.4456], ["Ga", 0.6667, 0.6667, 0.4456], ["Ga", 0.8333, 1.0, 0.4456], ["Ga", 0.6667, 0.1667, 0.4456], ["Ga", 0.8333, 0.5, 0.4456], ["Ga", 0.0, 0.8333, 0.4456], ["Ga", 1.0, 0.3333, 0.4456], ["N", 0.0, 0.5, 0.4315], ["N", 0.1667, 0.8333, 0.4315], ["N", 0.0, 0.0, 0.4315], ["N", 0.1667, 0.3333, 0.4315], ["N", 0.3333, 0.6667, 0.4315], ["N", 0.3333, 0.1667, 0.4315], ["N", 0.5, 0.5, 0.4315], ["N", 0.6667, 0.8333, 0.4315], ["N", 0.5, 0.0, 0.4315], ["N", 0.6667, 0.3333, 0.4315], ["N", 0.8333, 0.6667, 0.4315], ["N", 0.8333, 0.1667, 0.4315], ["Ga", 0.0, 0.5, 0.3885], ["Ga", 0.1667, 0.8333, 0.3885], ["Ga", 0.0, 0.0, 0.3885], ["Ga", 0.1667, 0.3333, 0.3885], ["Ga", 0.3333, 0.6667, 0.3885], ["Ga", 0.3333, 0.1667, 0.3885], ["Ga", 0.5, 0.5, 0.3885], ["Ga", 0.6667, 0.8333, 0.3885], ["Ga", 0.5, 0.0, 0.3885], ["Ga", 0.6667, 0.3333, 0.3885], ["Ga", 0.8333, 0.6667, 0.3885], ["Ga", 0.8333, 0.1667, 0.3885], ["N", 0.1667, 0.6667, 0.3744], ["N", 0.3333, 1.0, 0.3744], ["N", 0.1667, 0.1667, 0.3744], ["N", 0.3333, 0.5, 0.3744], ["N", 0.5, 0.8333, 0.3744], ["N", 0.5, 0.3333, 0.3744], ["N", 0.6667, 0.6667, 0.3744], ["N", 0.8333, 1.0, 0.3744], ["N", 0.6667, 0.1667, 0.3744], ["N", 0.8333, 0.5, 0.3744], ["N", 0.0, 0.8333, 0.3744], ["N", 1.0, 0.3333, 0.3744], ["H", 0.3333, 1.0, 0.352], ["H", 0.1667, 0.1667, 0.352], ["H", 0.3333, 0.5, 0.352], ["H", 0.5, 0.8333, 0.352], ["H", 0.6667, 0.6667, 0.352], ["H", 0.6667, 0.1667, 0.352], ["H", 0.8333, 0.5, 0.352], ["H", 0.0, 0.8333, 0.352], ["H", 1.0, 0.3333, 0.352], ["Ga", 0.9827, 0.4811, 0.9994], ["Ga", 0.1423, 0.8102, 0.0005], ["Ga", 0.985, 0.9849, 0.9985], ["Ga", 0.1825, 0.3326, 0.0005], ["Ga", 0.333, 0.6613, 1.0], ["Ga", 0.3463, 0.1688, 0.0001], ["Ga", 0.4986, 0.4944, 0.0003], ["Ga", 0.6656, 0.8388, 0.0007], ["Ga", 0.4923, 0.9917, 0.0014], ["Ga", 0.6619, 0.3307, 0.9985], ["Ga", 0.8245, 0.6564, 0.0001], ["Ga", 0.8364, 0.1849, 0.9989], ["N", 0.161, 0.6534, 0.0125], ["N", 0.3195, 0.9863, 0.0118], ["N", 0.1653, 0.1542, 0.0103], ["N", 0.3372, 0.503, 0.0157], ["N", 0.4939, 0.829, 0.0149], ["N", 0.4999, 0.3346, 0.0164], ["N", 0.6631, 0.6704, 0.0141], ["N", 0.8334, 0.0104, 0.013], ["N", 0.6585, 0.1611, 0.0137], ["N", 0.8277, 0.4941, 0.0153], ["N", 0.9892, 0.8264, 0.0155], ["N", 0.0139, 0.332, 0.0148], ["Ga", 0.1661, 0.6641, 0.0564], ["Ga", 0.3311, 0.998, 0.0565], ["Ga", 0.1659, 0.1645, 0.056], ["Ga", 0.3342, 0.5008, 0.0578], ["Ga", 0.4994, 0.8324, 0.0575], ["Ga", 0.5009, 0.3344, 0.058], ["Ga", 0.6663, 0.6671, 0.0569], ["Ga", 0.8338, 0.0023, 0.0564], ["Ga", 0.6662, 0.1666, 0.0568], ["Ga", 0.8326, 0.4995, 0.0574], ["Ga", 0.9984, 0.8326, 0.0576], ["Ga", 0.0021, 0.3333, 0.0571], ["N", 0.0, 0.5, 0.0712], ["N", 0.1667, 0.8333, 0.0712], ["N", 0.0, 0.0, 0.0712], ["N", 0.1667, 0.3333, 0.0712], ["N", 0.3333, 0.6667, 0.0712], ["N", 0.3333, 0.1667, 0.0712], ["N", 0.5, 0.5, 0.0712], ["N", 0.6667, 0.8333, 0.0712], ["N", 0.5, 0.0, 0.0712], ["N", 0.6667, 0.3333, 0.0712], ["N", 0.8333, 0.6667, 0.0712], ["N", 0.8333, 0.1667, 0.0712], ["Ga", 0.0, 0.5, 0.1142], ["Ga", 0.1667, 0.8333, 0.1142], ["Ga", 0.0, 0.0, 0.1142], ["Ga", 0.1667, 0.3333, 0.1142], ["Ga", 0.3333, 0.6667, 0.1142], ["Ga", 0.3333, 0.1667, 0.1142], ["Ga", 0.5, 0.5, 0.1142], ["Ga", 0.6667, 0.8333, 0.1142], ["Ga", 0.5, 0.0, 0.1142], ["Ga", 0.6667, 0.3333, 0.1142], ["Ga", 0.8333, 0.6667, 0.1142], ["Ga", 0.8333, 0.1667, 0.1142], ["N", 0.1667, 0.6667, 0.1283], ["N", 0.3333, 1.0, 0.1283], ["N", 0.1667, 0.1667, 0.1283], ["N", 0.3333, 0.5, 0.1283], ["N", 0.5, 0.8333, 0.1283], ["N", 0.5, 0.3333, 0.1283], ["N", 0.6667, 0.6667, 0.1283], ["N", 0.8333, 1.0, 0.1283], ["N", 0.6667, 0.1667, 0.1283], ["N", 0.8333, 0.5, 0.1283], ["N", 0.0, 0.8333, 0.1283], ["N", 1.0, 0.3333, 0.1283], ["Ga", 0.1667, 0.6667, 0.1713], ["Ga", 0.3333, 1.0, 0.1713], ["Ga", 0.1667, 0.1667, 0.1713], ["Ga", 0.3333, 0.5, 0.1713], ["Ga", 0.5, 0.8333, 0.1713], ["Ga", 0.5, 0.3333, 0.1713], ["Ga", 0.6667, 0.6667, 0.1713], ["Ga", 0.8333, 1.0, 0.1713], ["Ga", 0.6667, 0.1667, 0.1713], ["Ga", 0.8333, 0.5, 0.1713], ["Ga", 0.0, 0.8333, 0.1713], ["Ga", 1.0, 0.3333, 0.1713], ["N", 0.0, 0.5, 0.1854], ["N", 0.1667, 0.8333, 0.1854], ["N", 0.0, 0.0, 0.1854], ["N", 0.1667, 0.3333, 0.1854], ["N", 0.3333, 0.6667, 0.1854], ["N", 0.3333, 0.1667, 0.1854], ["N", 0.5, 0.5, 0.1854], ["N", 0.6667, 0.8333, 0.1854], ["N", 0.5, 0.0, 0.1854], ["N", 0.6667, 0.3333, 0.1854], ["N", 0.8333, 0.6667, 0.1854], ["N", 0.8333, 0.1667, 0.1854], ["Ga", 0.0, 0.5, 0.2284], ["Ga", 0.1667, 0.8333, 0.2284], ["Ga", 0.0, 0.0, 0.2284], ["Ga", 0.1667, 0.3333, 0.2284], ["Ga", 0.3333, 0.6667, 0.2284], ["Ga", 0.3333, 0.1667, 0.2284], ["Ga", 0.5, 0.5, 0.2284], ["Ga", 0.6667, 0.8333, 0.2284], ["Ga", 0.5, 0.0, 0.2284], ["Ga", 0.6667, 0.3333, 0.2284], ["Ga", 0.8333, 0.6667, 0.2284], ["Ga", 0.8333, 0.1667, 0.2284], ["N", 0.1667, 0.6667, 0.2425], ["N", 0.3333, 1.0, 0.2425], ["N", 0.1667, 0.1667, 0.2425], ["N", 0.3333, 0.5, 0.2425], ["N", 0.5, 0.8333, 0.2425], ["N", 0.5, 0.3333, 0.2425], ["N", 0.6667, 0.6667, 0.2425], ["N", 0.8333, 1.0, 0.2425], ["N", 0.6667, 0.1667, 0.2425], ["N", 0.8333, 0.5, 0.2425], ["N", 0.0, 0.8333, 0.2425], ["N", 1.0, 0.3333, 0.2425], ["H", 0.3333, 1.0, 0.2649], ["H", 0.1667, 0.1667, 0.2649], ["H", 0.3333, 0.5, 0.2649], ["H", 0.5, 0.8333, 0.2649], ["H", 0.6667, 0.6667, 0.2649], ["H", 0.6667, 0.1667, 0.2649], ["H", 0.8333, 0.5, 0.2649], ["H", 0.0, 0.8333, 0.2649], ["H", 1.0, 0.3333, 0.2649], ["O", 0.4995, 0.3069, 0.8619], ["O", 0.9843, 0.5318, 0.6601], ["Zr", 0.405, 0.1841, 0.7905], ["O", 0.3284, 0.8358, 0.8152], ["N", 0.178, 0.9108, 0.6651], ["Zr", 0.3149, 0.4194, 0.7929], ["Si", 0.1902, 0.0826, 0.7482], ["O", 0.337, 0.0563, 0.9155], ["N", 0.4542, 0.1487, 0.7006], ["O", 0.3079, 0.5595, 0.893], ["Zr", 0.5118, 0.1216, 0.9336], ["N", 0.2275, 0.7265, 0.7621], ["O", 0.4793, 0.4829, 0.9145], ["N", 0.185, 0.2842, 0.8894], ["Zr", 0.8403, 0.5621, 0.6896], ["Zr", 0.9431, 0.4314, 0.8325], ["Si", 0.406, 0.6162, 0.7247], ["Si", 0.5139, 0.5239, 0.6807], ["O", 0.0753, 0.3219, 0.9449], ["O", 0.0291, 0.066, 0.6575], ["O", 0.4568, 0.7857, 0.7298], ["O", 0.9108, 0.8902, 0.9621], ["O", 0.5779, 0.3787, 0.739], ["O", 0.4709, 0.9463, 0.9583], ["O", 0.098, 0.3247, 0.776], ["N", 0.7725, 0.9544, 0.7862], ["Si", 0.0516, 0.6428, 0.751], ["N", 0.2043, 0.2086, 0.8151], ["Zr", 0.0005, 0.1311, 0.8032], ["N", 0.0072, 0.2357, 0.7071], ["O", 0.2671, 0.0139, 0.7666], ["N", 0.243, 0.5347, 0.71], ["Zr", 0.9881, 0.8933, 0.6815], ["O", 0.6619, 0.6263, 0.8594], ["Si", 0.5069, 0.2736, 0.6739], ["N", 0.7845, 0.3527, 0.7011], ["O", 0.0586, 0.5366, 0.9323], ["O", 0.858, 0.9971, 0.9155], ["O", 0.6127, 0.2315, 0.6536], ["Zr", 0.5949, 0.8684, 0.6853], ["O", 0.9771, 0.4756, 0.7609], ["Si", 0.2427, 0.8963, 0.834], ["O", 0.0981, 0.5922, 0.8119], ["Zr", 0.5324, 0.6645, 0.8889], ["Si", 0.95, 0.325, 0.7708], ["Si", 0.9568, 0.3671, 0.9389], ["N", 0.1636, 0.0449, 0.7113], ["O", 0.3331, 0.0662, 0.8282], ["N", 0.6546, 0.8604, 0.9599], ["O", 0.0354, 0.0268, 0.7649], ["Zr", 0.4976, 0.9204, 0.8681], ["N", 0.9054, 0.0301, 0.8436], ["O", 0.3373, 0.4411, 0.8454], ["Zr", 0.1654, 0.2396, 0.6847], ["Zr", 0.6751, 0.0769, 0.7895], ["O", 0.0785, 0.8219, 0.8242], ["O", 0.8716, 0.2967, 0.9078], ["O", 0.4534, 0.5389, 0.6498], ["O", 0.3317, 0.3762, 0.9682], ["Si", 0.4982, 0.8184, 0.9448], ["O", 0.298, 0.8861, 0.7149], ["N", 0.4314, 0.5266, 0.7531], ["O", 0.615, 0.1156, 0.8902], ["O", 0.4889, 0.9129, 0.6562], ["Si", 0.4361, 0.3889, 0.7377], ["Zr", 0.0595, 0.4494, 0.6937], ["Si", 0.021, 0.6629, 0.9339], ["Zr", 0.7313, 0.8667, 0.8275], ["O", 0.8695, 0.7475, 0.7144], ["N", 0.8156, 0.1942, 0.7509], ["N", 0.9664, 0.7183, 0.7676], ["N", 0.5445, 0.6613, 0.7009], ["O", 0.5403, 0.772, 0.8521], ["N", 0.8513, 0.3294, 0.9688], ["Zr", 0.6743, 0.5227, 0.9286], ["Zr", 0.8577, 0.8398, 0.7555], ["O", 0.0164, 0.696, 0.9686], ["O", 0.6017, 0.2243, 0.7826], ["N", 0.3072, 0.2542, 0.7572], ["N", 0.1377, 0.0162, 0.8784], ["O", 0.8494, 0.5562, 0.8205], ["O", 0.6501, 0.327, 0.9158], ["Si", 0.3673, 0.8564, 0.7429], ["O", 0.7112, 0.7262, 0.919], ["N", 0.2891, 0.8802, 0.8688], ["O", 0.8781, 0.7091, 0.657], ["O", 0.8241, 0.9591, 0.7224], ["Si", 0.941, 0.7129, 0.8044], ["N", 0.8809, 0.2622, 0.8058], ["Zr", 0.6384, 0.4635, 0.8386], ["O", 0.1554, 0.3704, 0.6561], ["Si", 0.286, 0.0017, 0.6949], ["O", 0.872, 0.5995, 0.9177], ["O", 0.3613, 0.2297, 0.6553], ["O", 0.5023, 0.9952, 0.7575], ["Si", 0.8448, 0.1189, 0.7201], ["O", 0.1294, 0.8053, 0.9175], ["O", 0.8233, 0.7639, 0.8039], ["Si", 0.2506, 0.6867, 0.7973], ["Zr", 0.2769, 0.4265, 0.9308], ["O", 0.083, 0.4231, 0.8576], ["O", 0.7709, 0.3703, 0.8615], ["O", 0.4973, 0.4, 0.8049], ["Si", 0.733, 0.282, 0.8918], ["O", 0.674, 0.521, 0.9708], ["N", 0.5098, 0.8284, 0.9075], ["O", 0.3705, 0.6635, 0.9573], ["O", 0.6286, 0.0074, 0.8309], ["Si", 0.7374, 0.2219, 0.6761], ["Zr", 0.9999, 0.0819, 0.8846], ["Si", 0.7889, 0.8729, 0.9397], ["O", 0.3375, 0.6084, 0.8006], ["Si", 0.2136, 0.9337, 0.8948], ["O", 0.0231, 0.6159, 0.7156], ["Si", 0.2236, 0.431, 0.8693], ["Zr", 0.2934, 0.2169, 0.8558], ["N", 0.6948, 0.0843, 0.6996], ["Zr", 0.6261, 0.2214, 0.733], ["O", 0.7236, 0.8639, 0.6564], ["O", 0.3857, 0.3793, 0.7018], ["O", 0.8508, 0.2363, 0.6526], ["O", 0.4909, 0.2085, 0.9687], ["N", 0.6194, 0.4533, 0.6757]]}, "structure_after_r2scan": {"lattice_angstrom": [[9.567, 5.524, 0.0], [-9.567, 5.524, 0.0], [0.0, 0.0, 45.485]], "sites_fractional": [["Ga", 0.9993, 0.5037, 0.6196], ["Ga", 0.1722, 0.8488, 0.6255], ["Ga", 0.0067, 0.0118, 0.617], ["Ga", 0.1679, 0.343, 0.6163], ["Ga", 0.3384, 0.6709, 0.6118], ["Ga", 0.3377, 0.1723, 0.6162], ["Ga", 0.5006, 0.5038, 0.6147], ["Ga", 0.6771, 0.837, 0.6169], ["Ga", 0.5007, 0.9895, 0.6193], ["Ga", 0.6651, 0.3236, 0.6146], ["Ga", 0.8392, 0.6722, 0.617], ["Ga", 0.8387, 0.1732, 0.6143], ["N", 0.1696, 0.6761, 0.6065], ["N", 0.339, 0.0029, 0.6053], ["N", 0.173, 0.1761, 0.6029], ["N", 0.3325, 0.503, 0.6004], ["N", 0.5083, 0.8317, 0.6014], ["N", 0.5054, 0.3377, 0.6023], ["N", 0.6724, 0.669, 0.6026], ["N", 0.8399, 0.0065, 0.6023], ["N", 0.6641, 0.1577, 0.6014], ["N", 0.8315, 0.4988, 0.604], ["N", 0.0074, 0.8421, 0.6043], ["N", 0.0035, 0.3433, 0.6018], ["Ga", 0.1655, 0.6686, 0.5612], ["Ga", 0.3337, 0.9991, 0.5615], ["Ga", 0.1673, 0.1678, 0.5599], ["Ga", 0.3325, 0.4995, 0.5584], ["Ga", 0.5023, 0.8345, 0.559], ["Ga", 0.5006, 0.3337, 0.5594], ["Ga", 0.6681, 0.6675, 0.5599], ["Ga", 0.8344, 0.0008, 0.5596], ["Ga", 0.6656, 0.1643, 0.5593], ["Ga", 0.8332, 0.5, 0.5603], ["Ga", 0.0023, 0.8353, 0.5611], ["Ga", 0.0009, 0.3354, 0.5596], ["N", 0.0, 0.5, 0.5457], ["N", 0.1667, 0.8333, 0.5457], ["N", 0.0, 0.0, 0.5457], ["N", 0.1667, 0.3333, 0.5457], ["N", 0.3333, 0.6667, 0.5457], ["N", 0.3333, 0.1667, 0.5457], ["N", 0.5, 0.5, 0.5457], ["N", 0.6667, 0.8333, 0.5457], ["N", 0.5, 0.0, 0.5457], ["N", 0.6667, 0.3333, 0.5457], ["N", 0.8333, 0.6667, 0.5457], ["N", 0.8333, 0.1667, 0.5457], ["Ga", 0.0, 0.5, 0.5027], ["Ga", 0.1667, 0.8333, 0.5027], ["Ga", 0.0, 0.0, 0.5027], ["Ga", 0.1667, 0.3333, 0.5027], ["Ga", 0.3333, 0.6667, 0.5027], ["Ga", 0.3333, 0.1667, 0.5027], ["Ga", 0.5, 0.5, 0.5027], ["Ga", 0.6667, 0.8333, 0.5027], ["Ga", 0.5, 0.0, 0.5027], ["Ga", 0.6667, 0.3333, 0.5027], ["Ga", 0.8333, 0.6667, 0.5027], ["Ga", 0.8333, 0.1667, 0.5027], ["N", 0.1667, 0.6667, 0.4886], ["N", 0.3333, 1.0, 0.4886], ["N", 0.1667, 0.1667, 0.4886], ["N", 0.3333, 0.5, 0.4886], ["N", 0.5, 0.8333, 0.4886], ["N", 0.5, 0.3333, 0.4886], ["N", 0.6667, 0.6667, 0.4886], ["N", 0.8333, 1.0, 0.4886], ["N", 0.6667, 0.1667, 0.4886], ["N", 0.8333, 0.5, 0.4886], ["N", 0.0, 0.8333, 0.4886], ["N", 1.0, 0.3333, 0.4886], ["Ga", 0.1667, 0.6667, 0.4456], ["Ga", 0.3333, 1.0, 0.4456], ["Ga", 0.1667, 0.1667, 0.4456], ["Ga", 0.3333, 0.5, 0.4456], ["Ga", 0.5, 0.8333, 0.4456], ["Ga", 0.5, 0.3333, 0.4456], ["Ga", 0.6667, 0.6667, 0.4456], ["Ga", 0.8333, 1.0, 0.4456], ["Ga", 0.6667, 0.1667, 0.4456], ["Ga", 0.8333, 0.5, 0.4456], ["Ga", 0.0, 0.8333, 0.4456], ["Ga", 1.0, 0.3333, 0.4456], ["N", 0.0, 0.5, 0.4315], ["N", 0.1667, 0.8333, 0.4315], ["N", 0.0, 0.0, 0.4315], ["N", 0.1667, 0.3333, 0.4315], ["N", 0.3333, 0.6667, 0.4315], ["N", 0.3333, 0.1667, 0.4315], ["N", 0.5, 0.5, 0.4315], ["N", 0.6667, 0.8333, 0.4315], ["N", 0.5, 0.0, 0.4315], ["N", 0.6667, 0.3333, 0.4315], ["N", 0.8333, 0.6667, 0.4315], ["N", 0.8333, 0.1667, 0.4315], ["Ga", 0.0, 0.5, 0.3885], ["Ga", 0.1667, 0.8333, 0.3885], ["Ga", 0.0, 0.0, 0.3885], ["Ga", 0.1667, 0.3333, 0.3885], ["Ga", 0.3333, 0.6667, 0.3885], ["Ga", 0.3333, 0.1667, 0.3885], ["Ga", 0.5, 0.5, 0.3885], ["Ga", 0.6667, 0.8333, 0.3885], ["Ga", 0.5, 0.0, 0.3885], ["Ga", 0.6667, 0.3333, 0.3885], ["Ga", 0.8333, 0.6667, 0.3885], ["Ga", 0.8333, 0.1667, 0.3885], ["N", 0.1667, 0.6667, 0.3744], ["N", 0.3333, 1.0, 0.3744], ["N", 0.1667, 0.1667, 0.3744], ["N", 0.3333, 0.5, 0.3744], ["N", 0.5, 0.8333, 0.3744], ["N", 0.5, 0.3333, 0.3744], ["N", 0.6667, 0.6667, 0.3744], ["N", 0.8333, 1.0, 0.3744], ["N", 0.6667, 0.1667, 0.3744], ["N", 0.8333, 0.5, 0.3744], ["N", 0.0, 0.8333, 0.3744], ["N", 1.0, 0.3333, 0.3744], ["H", 0.3333, 1.0, 0.352], ["H", 0.1667, 0.1667, 0.352], ["H", 0.3333, 0.5, 0.352], ["H", 0.5, 0.8333, 0.352], ["H", 0.6667, 0.6667, 0.352], ["H", 0.6667, 0.1667, 0.352], ["H", 0.8333, 0.5, 0.352], ["H", 0.0, 0.8333, 0.352], ["H", 1.0, 0.3333, 0.352], ["Ga", 0.983, 0.4814, 0.0005], ["Ga", 0.1447, 0.8116, 0.9997], ["Ga", 0.9853, 0.9835, 0.9982], ["Ga", 0.1676, 0.3308, 0.9991], ["Ga", 0.3333, 0.6613, 0.9994], ["Ga", 0.3475, 0.1725, 0.9995], ["Ga", 0.4938, 0.4914, 0.999], ["Ga", 0.6662, 0.8386, 0.0], ["Ga", 0.4926, 0.9919, 0.0011], ["Ga", 0.6608, 0.3312, 0.9986], ["Ga", 0.8214, 0.6562, 0.0002], ["Ga", 0.8354, 0.1846, 0.9996], ["N", 0.1618, 0.6539, 0.0127], ["N", 0.3205, 0.9887, 0.0114], ["N", 0.1649, 0.1576, 0.0089], ["N", 0.3297, 0.4971, 0.0142], ["N", 0.4946, 0.8292, 0.0147], ["N", 0.5004, 0.336, 0.0165], ["N", 0.6589, 0.6679, 0.0137], ["N", 0.834, 0.0097, 0.0129], ["N", 0.6579, 0.1612, 0.0138], ["N", 0.8274, 0.4948, 0.0155], ["N", 0.9893, 0.8247, 0.0152], ["N", 0.0082, 0.3307, 0.0165], ["Ga", 0.1663, 0.6642, 0.0563], ["Ga", 0.3311, 0.9982, 0.0562], ["Ga", 0.166, 0.1655, 0.0556], ["Ga", 0.333, 0.4998, 0.0569], ["Ga", 0.4995, 0.8324, 0.0572], ["Ga", 0.5011, 0.3348, 0.0579], ["Ga", 0.6652, 0.6665, 0.0566], ["Ga", 0.8338, 0.0022, 0.0562], ["Ga", 0.666, 0.1666, 0.0568], ["Ga", 0.8324, 0.4995, 0.0575], ["Ga", 0.9983, 0.8321, 0.0573], ["Ga", 0.0015, 0.3332, 0.058], ["N", 0.0, 0.5, 0.0712], ["N", 0.1667, 0.8333, 0.0712], ["N", 0.0, 0.0, 0.0712], ["N", 0.1667, 0.3333, 0.0712], ["N", 0.3333, 0.6667, 0.0712], ["N", 0.3333, 0.1667, 0.0712], ["N", 0.5, 0.5, 0.0712], ["N", 0.6667, 0.8333, 0.0712], ["N", 0.5, 0.0, 0.0712], ["N", 0.6667, 0.3333, 0.0712], ["N", 0.8333, 0.6667, 0.0712], ["N", 0.8333, 0.1667, 0.0712], ["Ga", 0.0, 0.5, 0.1142], ["Ga", 0.1667, 0.8333, 0.1142], ["Ga", 0.0, 0.0, 0.1142], ["Ga", 0.1667, 0.3333, 0.1142], ["Ga", 0.3333, 0.6667, 0.1142], ["Ga", 0.3333, 0.1667, 0.1142], ["Ga", 0.5, 0.5, 0.1142], ["Ga", 0.6667, 0.8333, 0.1142], ["Ga", 0.5, 0.0, 0.1142], ["Ga", 0.6667, 0.3333, 0.1142], ["Ga", 0.8333, 0.6667, 0.1142], ["Ga", 0.8333, 0.1667, 0.1142], ["N", 0.1667, 0.6667, 0.1283], ["N", 0.3333, 1.0, 0.1283], ["N", 0.1667, 0.1667, 0.1283], ["N", 0.3333, 0.5, 0.1283], ["N", 0.5, 0.8333, 0.1283], ["N", 0.5, 0.3333, 0.1283], ["N", 0.6667, 0.6667, 0.1283], ["N", 0.8333, 1.0, 0.1283], ["N", 0.6667, 0.1667, 0.1283], ["N", 0.8333, 0.5, 0.1283], ["N", 0.0, 0.8333, 0.1283], ["N", 1.0, 0.3333, 0.1283], ["Ga", 0.1667, 0.6667, 0.1713], ["Ga", 0.3333, 1.0, 0.1713], ["Ga", 0.1667, 0.1667, 0.1713], ["Ga", 0.3333, 0.5, 0.1713], ["Ga", 0.5, 0.8333, 0.1713], ["Ga", 0.5, 0.3333, 0.1713], ["Ga", 0.6667, 0.6667, 0.1713], ["Ga", 0.8333, 1.0, 0.1713], ["Ga", 0.6667, 0.1667, 0.1713], ["Ga", 0.8333, 0.5, 0.1713], ["Ga", 0.0, 0.8333, 0.1713], ["Ga", 1.0, 0.3333, 0.1713], ["N", 0.0, 0.5, 0.1854], ["N", 0.1667, 0.8333, 0.1854], ["N", 0.0, 0.0, 0.1854], ["N", 0.1667, 0.3333, 0.1854], ["N", 0.3333, 0.6667, 0.1854], ["N", 0.3333, 0.1667, 0.1854], ["N", 0.5, 0.5, 0.1854], ["N", 0.6667, 0.8333, 0.1854], ["N", 0.5, 0.0, 0.1854], ["N", 0.6667, 0.3333, 0.1854], ["N", 0.8333, 0.6667, 0.1854], ["N", 0.8333, 0.1667, 0.1854], ["Ga", 0.0, 0.5, 0.2284], ["Ga", 0.1667, 0.8333, 0.2284], ["Ga", 0.0, 0.0, 0.2284], ["Ga", 0.1667, 0.3333, 0.2284], ["Ga", 0.3333, 0.6667, 0.2284], ["Ga", 0.3333, 0.1667, 0.2284], ["Ga", 0.5, 0.5, 0.2284], ["Ga", 0.6667, 0.8333, 0.2284], ["Ga", 0.5, 0.0, 0.2284], ["Ga", 0.6667, 0.3333, 0.2284], ["Ga", 0.8333, 0.6667, 0.2284], ["Ga", 0.8333, 0.1667, 0.2284], ["N", 0.1667, 0.6667, 0.2425], ["N", 0.3333, 1.0, 0.2425], ["N", 0.1667, 0.1667, 0.2425], ["N", 0.3333, 0.5, 0.2425], ["N", 0.5, 0.8333, 0.2425], ["N", 0.5, 0.3333, 0.2425], ["N", 0.6667, 0.6667, 0.2425], ["N", 0.8333, 1.0, 0.2425], ["N", 0.6667, 0.1667, 0.2425], ["N", 0.8333, 0.5, 0.2425], ["N", 0.0, 0.8333, 0.2425], ["N", 1.0, 0.3333, 0.2425], ["H", 0.3333, 1.0, 0.2649], ["H", 0.1667, 0.1667, 0.2649], ["H", 0.3333, 0.5, 0.2649], ["H", 0.5, 0.8333, 0.2649], ["H", 0.6667, 0.6667, 0.2649], ["H", 0.6667, 0.1667, 0.2649], ["H", 0.8333, 0.5, 0.2649], ["H", 0.0, 0.8333, 0.2649], ["H", 1.0, 0.3333, 0.2649], ["O", 0.5104, 0.3057, 0.865], ["O", 0.9782, 0.5178, 0.6596], ["Zr", 0.4237, 0.1738, 0.7841], ["O", 0.3235, 0.8268, 0.8134], ["N", 0.1669, 0.8999, 0.6654], ["Zr", 0.2958, 0.3977, 0.7946], ["Si", 0.1792, 0.0648, 0.7489], ["O", 0.3383, 0.0573, 0.9159], ["N", 0.449, 0.1302, 0.7004], ["O", 0.3135, 0.5568, 0.8936], ["Zr", 0.5145, 0.1222, 0.9336], ["N", 0.2201, 0.709, 0.7613], ["O", 0.4933, 0.486, 0.9122], ["N", 0.189, 0.2845, 0.8907], ["Zr", 0.84, 0.5491, 0.6889], ["Zr", 0.9384, 0.4134, 0.8324], ["Si", 0.404, 0.6048, 0.7262], ["Si", 0.5105, 0.5101, 0.6826], ["O", 0.101, 0.3372, 0.9526], ["O", 0.022, 0.0541, 0.6578], ["O", 0.4534, 0.7749, 0.7309], ["O", 0.9123, 0.8859, 0.9623], ["O", 0.5438, 0.3338, 0.7443], ["O", 0.4762, 0.9478, 0.958], ["O", 0.0905, 0.3019, 0.7748], ["N", 0.751, 0.9152, 0.7866], ["Si", 0.0449, 0.6206, 0.75], ["N", 0.1762, 0.2074, 0.8212], ["Zr", 0.9884, 0.1095, 0.804], ["N", 0.0078, 0.2252, 0.7068], ["O", 0.2649, 0.9986, 0.7645], ["N", 0.2441, 0.5265, 0.7097], ["Zr", 0.9713, 0.8803, 0.6833], ["O", 0.6616, 0.6246, 0.8554], ["Si", 0.5035, 0.2584, 0.6748], ["N", 0.7796, 0.3361, 0.7015], ["O", 0.0688, 0.5365, 0.9325], ["O", 0.8737, 0.9991, 0.9153], ["O", 0.6123, 0.222, 0.6539], ["Zr", 0.5819, 0.8517, 0.685], ["O", 0.9725, 0.4536, 0.7604], ["Si", 0.2503, 0.902, 0.8319], ["O", 0.0733, 0.6005, 0.8103], ["Zr", 0.5369, 0.666, 0.8879], ["Si", 0.9434, 0.3018, 0.7703], ["Si", 0.9745, 0.3703, 0.9417], ["N", 0.1562, 0.0316, 0.7116], ["O", 0.3326, 0.0705, 0.8237], ["N", 0.6611, 0.8622, 0.9591], ["O", 0.0271, 0.0031, 0.7666], ["Zr", 0.5106, 0.9297, 0.868], ["N", 0.8893, 0.0045, 0.8439], ["O", 0.3508, 0.4408, 0.847], ["Zr", 0.1631, 0.2247, 0.6845], ["Zr", 0.6683, 0.0534, 0.7898], ["O", 0.0828, 0.8234, 0.8241], ["O", 0.8927, 0.2912, 0.9107], ["O", 0.4529, 0.5266, 0.6514], ["O", 0.3713, 0.3887, 0.9657], ["Si", 0.5036, 0.8191, 0.9443], ["O", 0.2903, 0.8684, 0.714], ["N", 0.4212, 0.5104, 0.7549], ["O", 0.6303, 0.1126, 0.8946], ["O", 0.4772, 0.898, 0.6558], ["Si", 0.4165, 0.368, 0.7395], ["Zr", 0.0629, 0.4376, 0.6929], ["Si", 0.035, 0.6657, 0.9326], ["Zr", 0.7317, 0.8279, 0.8274], ["O", 0.8632, 0.724, 0.7148], ["N", 0.8128, 0.1671, 0.7506], ["N", 0.9603, 0.6946, 0.7672], ["N", 0.543, 0.6487, 0.7027], ["O", 0.5484, 0.7786, 0.8514], ["N", 0.8614, 0.3326, 0.9698], ["Zr", 0.6867, 0.525, 0.9279], ["Zr", 0.8534, 0.8132, 0.757], ["O", 0.0384, 0.7102, 0.9665], ["O", 0.6242, 0.219, 0.7806], ["N", 0.2878, 0.2352, 0.7593], ["N", 0.1456, 0.0179, 0.8771], ["O", 0.8404, 0.5351, 0.822], ["O", 0.6701, 0.3284, 0.9181], ["Si", 0.3581, 0.8426, 0.7428], ["O", 0.7192, 0.7279, 0.9177], ["N", 0.3072, 0.8983, 0.8667], ["O", 0.8696, 0.6993, 0.6573], ["O", 0.8381, 0.9457, 0.7202], ["Si", 0.9551, 0.6895, 0.8051], ["N", 0.8779, 0.2436, 0.8057], ["Zr", 0.6329, 0.4505, 0.8381], ["O", 0.1553, 0.3608, 0.6564], ["Si", 0.2778, 0.9867, 0.695], ["O", 0.8842, 0.6036, 0.9171], ["O", 0.3595, 0.2192, 0.6559], ["O", 0.4904, 0.9846, 0.7581], ["Si", 0.8468, 0.1004, 0.7191], ["O", 0.1425, 0.7996, 0.9138], ["O", 0.8356, 0.7456, 0.804], ["Si", 0.234, 0.6752, 0.7972], ["Zr", 0.2943, 0.4235, 0.9301], ["O", 0.0959, 0.4286, 0.8555], ["O", 0.7855, 0.3562, 0.864], ["O", 0.4753, 0.3618, 0.8075], ["Si", 0.7525, 0.2779, 0.8953], ["O", 0.6918, 0.5299, 0.9697], ["N", 0.5149, 0.8251, 0.9072], ["O", 0.3769, 0.6671, 0.9577], ["O", 0.6142, 0.0276, 0.8313], ["Si", 0.7353, 0.2074, 0.6761], ["Zr", 0.0047, 0.0798, 0.8823], ["Si", 0.7951, 0.8724, 0.9388], ["O", 0.2959, 0.5753, 0.8033], ["Si", 0.223, 0.9367, 0.8933], ["O", 0.0185, 0.5956, 0.7148], ["Si", 0.2301, 0.4291, 0.8695], ["Zr", 0.3034, 0.2153, 0.8551], ["N", 0.6936, 0.0675, 0.6992], ["Zr", 0.6295, 0.2019, 0.7325], ["O", 0.7141, 0.8521, 0.6566], ["O", 0.3785, 0.3651, 0.7033], ["O", 0.8491, 0.2216, 0.6529], ["O", 0.5015, 0.2124, 0.9691], ["N", 0.6145, 0.4375, 0.6783]]}, "definitions": "The barrier for holes is the channel's valence edge less the insulator's, and that for electrons is the insulator's conduction edge less the channel's. By our own rule, the glass's valence edge passes over one filled level for every 20 anions, which in oxides usually puts it 0.2 to 0.7 eV under the highest, and with nitrogen can put it further. Its conduction edge passes over up to as many empty levels that are spread over fewer than ten atoms.", "run_times": ["r²SCAN and HSE06 on the channel's crystal (4 atoms): 11 s on 16 vCPUs (Intel Xeon).", "melt, quench and vibrations of the glass with PET-MAD, 6 runs (115 atoms): 1,240 to 1,887 s each on 4 vCPUs (Intel Xeon).", "r²SCAN relaxation of the glass in the DFT code, 6 runs (115 atoms): 171 to 528 s each on 16 vCPUs (AMD EPYC, Intel Xeon).", "levels of the glass in the DFT code, once with HSE06 and twice with dielectric-dependent PBE0, 6 runs (115 atoms): 303 to 547 s each on 16 vCPUs (Intel Xeon).", "melt and quench of the insulator on the channel with PET-MAD, 10 runs (291 atoms): 692 to 2,267 s each on 16 vCPUs (AMD EPYC, Intel Xeon).", "r²SCAN relaxation of the stack in the DFT code, 10 runs (381 atoms): 394 to 771 s each on 16 vCPUs (AMD EPYC, Intel Xeon)."]}